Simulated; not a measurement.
{"formula": "Hf5Fe4Ru", "space_group": "P4/mmm", "property": "orbital make-up of the electronic states", "method": {"name": "r²SCAN, with Löwdin's projections of the states", "program": "our DFT code", "known_error": "In our tests on 61 crystals, our DFT code and VASP agreed within 0.05 eV on a centre and 1 point on a share nine times in ten, but another choice of orbitals often changes a share by 10 to 60% of itself, and typically moves a centre by 0.1 eV, or by 0.3 for an early metal's d and 0.7 for a metal's p."}, "notes": ["Our DFT code projects the states on free atoms' orbitals, made orthogonal by Löwdin's method, and our own script averages over energy, so counts and shares are approximate.", "A shell's centre is the mean energy of the middle 80% of its filled states, over all its element's atoms, and its marks are the means around their 10% and 90% points. Its count includes its share of the bonds, so a formally empty shell has one too.", "Energies are from the Fermi level, and states are counted down to −12 eV, or −17 for Hf 5d. A shell may have gaps between its marks, so its centre is a mean and needn't be a level. Weight in a distant band can pull a mark far out, and the centre too.", "Densities of states are of both spins, and are converged to about 5%, except beside narrow peaks and in dips. Those at the Fermi level are averaged over about 0.1 eV, so beside a steep edge they take in its tail.", "The rest of the states lies in shells that aren't named, such as most elements' outer s, or in no orbital, as between the atoms. Most metals' empty p shells aren't projected on, so their neighbours' counts and shares take in part of that weight.", "These states are calculated without spin–orbit coupling, which would split Hf 5d.", "The remaining notes are on the crystal's structure and ground state.", "r²SCAN puts the magnetic metals Cr, Fe and Co too low in energy beside many of their compounds, so one that has been made can seem unstable, most of all where that element is among its competing phases.", "r²SCAN can give a metal moments that are too large, or that the real one lacks, and can choose the wrong order."], "structure": {"cell": {"a": 3.169, "c": 15.673}, "sites": [["Hf", "1a", 0, 0, 0], ["Hf", "2g", 0, 0, 0.1977], ["Hf", "2g", 0, 0, 0.3954], ["Fe", "2h", 0.5, 0.5, 0.0992], ["Fe", "2h", 0.5, 0.5, 0.2975], ["Ru", "1d", 0.5, 0.5, 0.5]], "relaxed_in": "r²SCAN", "starting_structure": "a calculated one from the Alexandria database"}, "values": {"filled_shells": {"Hf 5d": {"electrons_per_atom": 3.1, "centre_eV": -2.39, "lower_mark_eV": -4.2, "upper_mark_eV": -0.9}, "Fe 3d": {"electrons_per_atom": 6.9, "centre_eV": -1.53, "lower_mark_eV": -3.0, "upper_mark_eV": -0.6}, "Ru 4d": {"electrons_per_atom": 7.4, "centre_eV": -2.69, "lower_mark_eV": -4.3, "upper_mark_eV": -1.3}}, "states_at_the_fermi_level_per_eV_per_atom": 0.26, "mean_states_per_eV_per_atom_in_ranges_from_the_fermi_level": {"−1.5 to 0 eV": 1.43, "−0.3 to 0 eV": 0.33, "0 to 0.3 eV": 0.31, "0 to 1.5 eV": 0.59}, "shares_at_the_fermi_level_percent": {"Fe 3d": 42, "Hf 5d": 32, "Ru 4d": 3, "the rest": 24}, "states_at_the_fermi_level_per_eV_per_atom_of_its_element": {"Hf 5d": 0.17, "Fe 3d": 0.27, "Ru 4d": 0.077}}, "ground_state": {"method": "r²SCAN", "program": "our DFT code", "energy_above_hull_meV_per_atom": 52, "magnetic_order": "antiferromagnetic"}, "notes_on_the_results": {"notes": ["Within 1.5 eV of the Fermi level the density of states, per eV and atom and averaged over about 0.1 eV, is highest (2.45) at −1.20 eV. It stays above half of that from −2.23 to −0.63 eV, which reaches beyond those 1.5 eV. Within 1.5 eV of the Fermi level it is lowest (0.26) at the Fermi level."]}, "run_times": {"this_property": ["Our DFT code, r²SCAN single point with density of states (10 atoms, 363 k-points, 2,205-point k-mesh for the density of states, spin-polarised): 2.0 min on 16 vCPUs (AMD EPYC)."]}}